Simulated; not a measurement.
{"formula": "Sr3LaIr8", "space_group": "R3m", "property": "electric field gradients and quadrupole couplings", "method": {"name": "r²SCAN", "program": "dft", "known_error": "These runs use the DFT code's usual PAW data, as the ground state did."}, "notes": ["The gradients are for atoms at rest. Vzz is the tensor's principal value of largest size. A coupling is the size of eQVzz/h, for the isotope's tabulated quadrupole moment Q (Stone, IAEA, INDC(NDS)-0833, 2021). A site's number counts its element's sites in the structure's order.", "Spin–orbit coupling is left out, which can move the gradients at and beside Ir. In our tests it moved some heavy elements' by next to nothing, and Bi's in Bi₂Se₃ by over half.", "The gradients are those of the magnetic state, whose order, uneven filling of the orbitals or slight distortion can give a site a gradient or an asymmetry that the structure's symmetry forbids. Where it makes a site's atoms differ, the largest is given. An NQR line leaves out the hyperfine field of that order, which would split it."], "caution": "Some of these results are doubtful; see the notes after them.", "values": {"sites": {"Sr1": {"Vzz_1e21_V_per_m2": -0.12, "asymmetry": 0.0, "isotope": "87Sr", "quadrupole_coupling_size_MHz": 0.903, "highest_NQR_line_MHz": 0.15}, "Sr2": {"Vzz_1e21_V_per_m2": -0.03}, "Sr3": {"Vzz_1e21_V_per_m2": 0.31, "asymmetry": 0.0, "isotope": "87Sr", "quadrupole_coupling_size_MHz": 2.28, "highest_NQR_line_MHz": 0.381}, "La": {"Vzz_1e21_V_per_m2": 0.37, "asymmetry": 0.0, "isotope": "139La", "quadrupole_coupling_size_MHz": 1.83, "highest_NQR_line_MHz": 0.391}, "Ir1": {"Vzz_1e21_V_per_m2": -21.1, "asymmetry": 0.0, "Vzz_axis": "along c", "isotope": "191Ir", "quadrupole_coupling_size_MHz": 417, "highest_NQR_line_MHz": 208}, "Ir2": {"Vzz_1e21_V_per_m2": -19.2, "asymmetry": 0.0, "Vzz_axis": "along c", "isotope": "191Ir", "quadrupole_coupling_size_MHz": 379, "highest_NQR_line_MHz": 190}, "Ir3": {"Vzz_1e21_V_per_m2": -21.2, "asymmetry": 0.07, "Vzz_axis": "at 35° to its shortest bond (to Ir)", "isotope": "191Ir", "quadrupole_coupling_size_MHz": 417, "highest_NQR_line_MHz": 209}, "Ir4": {"Vzz_1e21_V_per_m2": -19.5, "asymmetry": 0.09, "Vzz_axis": "at 34° to its shortest bond (to Ir)", "isotope": "191Ir", "quadrupole_coupling_size_MHz": 385, "highest_NQR_line_MHz": 193}}}, "structure": {"cell": {"a": 5.447, "c": 26.67}, "sites": [["Sr", "3a", 0, 0, 0], ["Sr", "3a", 0, 0, 0.1238], ["Sr", "3a", 0, 0, 0.4972], ["La", "3a", 0, 0, 0.6234], ["Ir", "3a", 0, 0, 0.3113], ["Ir", "3a", 0, 0, 0.8112], ["Ir", "9b", 0.1663, 0.8337, 0.895], ["Ir", "9b", 0.1673, 0.8327, 0.3939]], "relaxed_in": "r²SCAN", "starting_structure": "a calculated one from the Alexandria database"}, "ground_state": {"method": "r²SCAN", "program": "dft", "energy_above_hull_meV_per_atom": 31, "magnetic_order": "ferromagnetic"}, "notes_on_the_results": {"notes": ["By Löwdin's projections in the DFT code, Ir1's d orbitals hold 7.95 electrons, and dxy + dx²−y² − (dxz + dyz)/2 − dz² is +0.32, with z along the axis of Vzz; Ir3's d orbitals hold 7.97 electrons, and dxy + dx²−y² − (dxz + dyz)/2 − dz² is +0.33, with z along the axis of Vzz; Ir4's d orbitals hold 7.97 electrons, and dxy + dx²−y² − (dxz + dyz)/2 − dz² is +0.35, with z along the axis of Vzz. These counts move charge from anions to cations, so they compare only between sites with like neighbours, and to about 0.03 electron. A positive imbalance makes Vzz more positive, but uneven p orbitals, which aren't counted, often outweigh it.", "The gradient at Ir1, Ir2, Ir3 and Ir4 is less sure than the known error says.", "At Sr1, Sr2, Sr3 and La, a coarser mesh of k-points may change the gradient by up to a quarter, or by 0.04 × 10²¹ V/m² where it is small.", "At Sr2 the asymmetry comes out as 0.00, and 87Sr's coupling and highest NQR line as 0.215 and 0.036 MHz. Only Vzz is given as a value, and it shows only that the gradient is near zero, since in a metal so small a one may be mostly the k-mesh's noise.", "The remaining notes are on the crystal's structure and ground state.", "DFT often gives a metal weak moments that the real one lacks, so this one's may not be real.", "Spin–orbit coupling takes the ground state's density of states at the Fermi level from 0.72 to 0.97 per eV per atom. So large a change may come from a sharp peak, and is then unreliable.", "Spin–orbit coupling takes the ground state's largest spin moment from 0.21 to 0.07 μB."]}, "run_times": {"this_property": ["r²SCAN single point with electric field gradients (12 atoms, 864 k-points, spin-polarised): 1.7 min on 16 vCPUs (Intel Xeon).", "r²SCAN single point with electric field gradients on a coarser k-mesh as a check (12 atoms, 500 k-points, spin-polarised): 4.9 min on 4 vCPUs (Intel Xeon).", "r²SCAN single point (12 atoms, 500 k-points, spin-polarised): 72 s on 16 vCPUs (AMD EPYC).", "Together these used 66 vCPU-minutes."]}}